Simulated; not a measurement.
{"formula": "MgPt6Al8", "space_group": "R-3", "property": "plasma frequency and Fermi velocity", "method": {"name": "r²SCAN", "program": "The DFT code and BoltzTraP2 26.3.1", "known_error": "In our tests on 28 metals, its plasma frequencies missed the measured ones by 13% in the median and were mostly too high, most of all in the magnets Fe and FeSn, at 1.7 and 2.6 times the measured."}, "notes": ["BoltzTraP2 interpolated the bands from 3386 irreducible k-points. The sums over the Fermi surface are at 300 K, without spin–orbit coupling. The plasma frequency is Drude's, unscreened. All electrons are taken to have one mean free path λ, which isn't calculated. Correlations that make electrons heavier are left out."], "values": {"plasma_frequency_eV": 4.99, "rms_fermi_velocity_1e5_m_per_s": 8.45, "resistivity_times_mean_free_path_1e-16_ohm_m2": 18.1, "lowest_plasma_frequency_eV": 4.33, "highest_plasma_frequency_eV": 5.29, "resistivity_times_mean_free_path_along_best_axis_1e-16_ohm_m2": 16.5, "resistivity_times_mean_free_path_along_worst_axis_1e-16_ohm_m2": 22.5}, "structure": {"cell": {"a": 7.342, "c": 15.582}, "sites": [["Mg", "3a", 0, 0, 0], ["Pt", "18f", 0.0005, 0.3406, 0.9436], ["Al", "6c", 0, 0, 0.3335], ["Al", "18f", 0.0005, 0.3305, 0.1171]], "relaxed_in": "r²SCAN", "starting_structure": "a calculated one from the Alexandria database"}, "ground_state": {"method": "r²SCAN", "program": "dft", "energy_above_hull_meV_per_atom": 6, "magnetic_order": "none"}, "notes_on_the_results": {"notes": ["The plasma frequency is 5.29 eV in the ab plane and 4.33 along c, with a root mean square of 4.99. On their own k-mesh, these sums have 0.22 states per eV and atom at the Fermi level.", "The resistivity times λ is 16.5 × 10⁻¹⁶ Ω m² in the ab plane and 22.5 along c, with a harmonic mean of 18.1."]}, "run_times": {"this_property": ["r²SCAN single point with band energies, 12 runs (15 atoms, 162 k-points): from 8 s (bands at 56 k-points) to 44 s (bands at 1,129 k-points) on 16 vCPUs (AMD EPYC), summing to 5.3 min.", "BoltzTraP2, band interpolation and Boltzmann transport, 4 runs (15 atoms, 4 bands): from 9 s (56 irreducible k-points) to 15 s (1,342 irreducible k-points) on 4 vCPUs (AMD EPYC), summing to 49 s.", "BoltzTraP2, band interpolation and Boltzmann transport (15 atoms, 4 bands, 3,386 irreducible k-points): 32 s on 32 vCPUs (AMD EPYC).", "Together these used 1.7 vCPU-hours."]}}